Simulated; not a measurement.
{"material": "Ta(110) on ZrO₂(110) (polar orthorhombic hafnia structure)", "family": "metal films on oxides and halides", "design": {"metal": "Ta(110)", "substrate": "o-ZrO2(110)"}, "interface": "Ta(110) on ZrO₂(110) (polar orthorhombic hafnia structure)", "metal_structure": "bcc", "model": "A clean film on a clean face, at 0 K. It is strained to a common cell with at least six of its atoms to a layer, and never to a smaller one or a multiple of that, even where the two lattices match, so it usually meets the face at many different sites. The work of adhesion is the work to part them, or twice the metal's surface energy if that is less. The contact angle follows from it by the Young–Dupré equation.", "method": "r²SCAN+rVV10 with PAW at 450 eV, in the DFT code. The learned potential PET-MAD searched for the face's reconstruction and the film's placing, and DFT relaxed the lowest that it found, with the ceramic's lower half held and the film's outer layers rigid. There is no dipole correction. Each material's crystal and surface energy, and an insulator's band edges, were calculated once beforehand, and aren't among this design's timed runs.", "check_against_measurements": {"summary": "The work of adhesion was compared with published wetting, mostly read at second hand (Harding 1970, Ogino 1973, Li 1992, Gladkikh 2015, and others). Nearly all is of liquid drops, whose works were divided by 0.78, the median ratio of the liquids' measured tensions to the calculated surface energies. On 46 pairs, changes were 0.73 J/m² off, against 0.84 for predicting none, but changes of substrate alone were no better than predicting none, and Fe, Co and Ni on silica came out about 1 J/m² too low. So the least change is supported only for a change of metal. A single contact angle, fitted to all pairs, does better, at 0.60. Pairs that reacted in the laboratory were left out, though some are allowed here, such as Ti on MgO. The angle was not scored, and the height and the barrier are unchecked. Three pairs that were found later, on Y₂O₃ and BaTiO₃, were missed by 0.4 to 0.6 J/m², and leave those figures nearly as they are. Only 16 of the listed crystals were compared, so the rest are unchecked, as are films of Sb, Bi and compounds.", "properties": {"work of adhesion": {"bar": "missed, with an error in a change of 0.73 J/m² where at most 0.45 was allowed, and 73% of signs right where 80% were needed", "least_change_taken_as_resolved": "0.8 J/m²"}}, "failed": {"a work of adhesion's change between two substrates": "an error in a change of 0.68 J/m², against a bar of 0.45 and 0.60 for predicting no change"}}, "known_limit": "The work to part is the strained film's, while the metal's surface energy is the unstrained one. The contact angle, the cap on the work of adhesion and any interface energy therefore mix the two, and may be biased where the strain changes the film's area by over 5%, as it does in this cell. The size of that bias wasn't calculated.", "work_of_adhesion_J_per_m2": 2.37, "work_to_part_J_per_m2": 2.37, "work_to_part_before_sides_relax_J_per_m2": 3.98, "work_to_part_by_PET_MAD_J_per_m2": 2.17, "given_back_as_sides_relax_J_per_m2": {"film": 0.4, "ceramic": 1.2}, "contact_angle_degrees": 100, "metal_surface_energy_J_per_m2": 2.86, "ceramic_surface_energy_mean_of_both_faces_J_per_m2": 1.87, "first_layer_above_highest_ceramic_atom_angstrom": 1.43, "first_layer_to_nearest_ceramic_atom": {"Ta–O": {"least_angstrom": 1.98, "mean_angstrom": 2.46, "film_atoms": 9, "film_atoms_near_the_least": 7, "near_means_within_angstrom": 0.35}, "Ta–Zr": {"least_angstrom": 2.85, "mean_angstrom": 3.13, "film_atoms": 9, "film_atoms_near_the_least": 4, "near_means_within_angstrom": 0.35}}, "in_the_top_angstrom_of_a_cell_of_the_bare_face": "4 O and 2 Zr", "area_angstrom2": 74.3, "film_principal_strains": [0.0454, 0.0286], "angle_as_laid_between_film_shortest_in_plane_bond_and_face_shortest_repeat_degrees": 16.0, "k_mesh": [3, 3, 1], "electron_barrier_with_HSE06_edges_eV": 1.35, "ceramic_HSE06_gap_on_its_mesh_eV": 5.52, "barrier_range_over_the_middle_atoms_eV": 0.88, "barrier_definition": "The bulk's HSE06 conduction edge, lined up on the electrostatic potential at the slab's middle atoms, less the slab's r²SCAN+rVV10 Fermi level. The range is the span of those atoms' line-ups. That span is between single sites of a thin, relaxed slab, and isn't the mean's error. In 173 test designs the innermost atoms alone moved the mean by at most about 0.25 eV.", "bulk_HSE06_and_r2SCAN_edges_seconds_on_16_CPUs": 137, "crystals": ["ZrO₂ is indexed in Pca21, with a = 5.271 Å, b = 5.061 Å, c = 5.084 Å, as DFT relaxed it. It started from the Materials Project's entry mp-556605, which PET-MAD relaxed first."], "structure_relaxed_by_PET_MAD": {"cell_angstrom": [[-7.308, 5.084, 0.0], [-7.308, -5.084, 0.0], [0.0, 0.0, 29.599]], "elements": ["O", "O", "O", "O", "O", "O", "Zr", "Zr", "Zr", "Zr", "O", "O", "O", "O", "Zr", "Zr", "Zr", "Zr", "O", "O", "O", "O", "O", "O", "O", "O", "O", "O", "O", "O", "Zr", "Zr", "Zr", "Zr", "O", "O", "O", "O", "Zr", "Zr", "Zr", "Zr", "O", "O", "O", "O", "O", "O", "O", "O", "O", "O", "O", "O", "Zr", "Zr", "Zr", "Zr", "O", "O", "O", "O", "Zr", "Zr", "Zr", "Zr", "O", "O", "O", "O", "O", "O", "Ta", "Ta", "Ta", "Ta", "Ta", "Ta", "Ta", "Ta", "Ta", "Ta", "Ta", "Ta", "Ta", "Ta", "Ta", "Ta", "Ta", "Ta", "Ta", "Ta", "Ta", "Ta", "Ta", "Ta", "Ta", "Ta", "Ta", "Ta", "Ta", "Ta", "Ta", "Ta", "Ta", "Ta", "Ta", "Ta"], "positions_angstrom": [[-2.486, 1.207, 5.5], [-9.794, 1.207, 5.5], [-6.895, 3.432, 5.522], [-6.895, -1.652, 5.522], [-9.684, -1.245, 5.686], [-2.376, -1.245, 5.686], [-4.077, 0.016, 5.941], [-11.385, 0.016, 5.941], [-0.707, -0.075, 5.969], [-8.015, -0.075, 5.969], [-5.995, 0.846, 6.035], [-13.302, 0.846, 6.035], [-11.787, -1.805, 6.818], [-4.48, -1.805, 6.818], [-9.81, -2.55, 7.251], [-9.81, 2.534, 7.251], [-6.332, 2.565, 7.267], [-6.332, -2.519, 7.267], [-8.114, -3.813, 7.598], [-8.114, 1.271, 7.598], [-3.681, 0.742, 7.717], [-10.989, 0.742, 7.717], [-8.056, -1.252, 7.718], [-8.056, 3.832, 7.718], [-5.965, 1.264, 9.092], [-5.965, -3.821, 9.092], [-10.411, -1.83, 9.13], [-3.103, -1.83, 9.13], [-5.863, 3.813, 9.201], [-5.863, -1.271, 9.201], [-0.378, 0.022, 9.422], [-7.686, 0.022, 9.422], [-4.197, -0.018, 9.591], [-11.505, -0.018, 9.591], [-2.206, 0.711, 10.001], [-9.514, 0.711, 10.001], [-7.98, -1.798, 10.542], [-8.002, 3.222, 10.437], [-6.054, 2.56, 10.901], [-6.033, -2.541, 10.919], [-9.786, -2.566, 11.029], [-9.819, 2.538, 11.037], [-4.366, 1.267, 11.264], [-11.69, 1.241, 11.272], [-7.144, 0.739, 11.368], [-7.125, -4.353, 11.364], [-11.517, -1.304, 11.352], [-4.261, -1.288, 11.348], [-2.169, 1.281, 12.794], [-9.618, 1.242, 12.868], [-6.616, 3.265, 12.772], [-6.579, -1.849, 12.931], [-9.325, -1.293, 12.935], [-1.985, -1.24, 12.758], [-3.864, 0.006, 12.994], [-11.174, -0.133, 12.971], [-0.357, 0.038, 13.209], [-7.64, -0.067, 13.104], [-5.675, 0.662, 13.713], [-12.956, 0.51, 13.68], [-11.528, -1.865, 14.141], [-4.092, -1.781, 13.981], [-9.634, -2.657, 14.661], [-9.518, 2.622, 14.541], [-6.104, 2.449, 14.676], [-5.656, -2.798, 14.706], [-7.677, -3.525, 14.923], [-7.957, 1.14, 14.814], [-3.087, 0.489, 14.996], [-11.185, 1.22, 15.547], [-9.164, -0.931, 15.829], [-7.801, 3.786, 15.016], [-20.02, 2.097, 17.49], [-17.731, 0.304, 16.956], [-16.931, 3.14, 17.495], [-15.142, -1.368, 17.098], [-14.502, 1.471, 17.107], [-20.578, -0.871, 17.367], [-12.032, -0.102, 17.059], [-18.23, -2.572, 17.275], [-22.938, 0.725, 16.902], [-21.663, 1.428, 19.485], [-19.175, -0.292, 19.516], [-18.468, 2.57, 19.618], [-16.725, -1.951, 19.504], [-15.977, 0.863, 19.439], [-15.088, 3.688, 19.456], [-13.541, -0.782, 19.436], [-12.703, 1.987, 19.419], [-10.26, 0.323, 19.356], [-20.02, 2.003, 21.768], [-17.584, 0.309, 21.768], [-16.772, 3.133, 21.768], [-15.148, -1.386, 21.768], [-14.336, 1.438, 21.768], [-20.832, -0.821, 21.768], [-11.9, -0.256, 21.768], [-18.396, -2.516, 21.768], [-23.268, 0.874, 21.768], [-21.644, 1.439, 24.098], [-19.208, -0.256, 24.098], [-18.396, 2.568, 24.098], [-16.772, -1.951, 24.098], [-15.96, 0.874, 24.098], [-15.148, 3.698, 24.098], [-13.524, -0.821, 24.098], [-12.712, 2.003, 24.098], [-10.277, 0.309, 24.098]]}, "structure_relaxed_by_DFT": {"cell_angstrom": [[-7.308, 5.084, 0.0], [-7.308, -5.084, 0.0], [0.0, 0.0, 29.599]], "elements": ["O", "O", "O", "O", "O", "O", "Zr", "Zr", "Zr", "Zr", "O", "O", "O", "O", "Zr", "Zr", "Zr", "Zr", "O", "O", "O", "O", "O", "O", "O", "O", "O", "O", "O", "O", "Zr", "Zr", "Zr", "Zr", "O", "O", "O", "O", "Zr", "Zr", "Zr", "Zr", "O", "O", "O", "O", "O", "O", "O", "O", "O", "O", "O", "O", "Zr", "Zr", "Zr", "Zr", "O", "O", "O", "O", "Zr", "Zr", "Zr", "Zr", "O", "O", "O", "O", "O", "O", "Ta", "Ta", "Ta", "Ta", "Ta", "Ta", "Ta", "Ta", "Ta", "Ta", "Ta", "Ta", "Ta", "Ta", "Ta", "Ta", "Ta", "Ta", "Ta", "Ta", "Ta", "Ta", "Ta", "Ta", "Ta", "Ta", "Ta", "Ta", "Ta", "Ta", "Ta", "Ta", "Ta", "Ta", "Ta", "Ta"], "positions_angstrom": [[-2.486, 1.207, 5.5], [-9.794, 1.207, 5.5], [-6.895, 3.432, 5.522], [-6.895, -1.652, 5.522], [-9.684, -1.245, 5.686], [-2.376, -1.245, 5.686], [-4.077, 0.016, 5.941], [-11.385, 0.016, 5.941], [-0.707, -0.075, 5.969], [-8.015, -0.075, 5.969], [-5.995, 0.846, 6.035], [-13.302, 0.846, 6.035], [-11.787, -1.805, 6.818], [-4.48, -1.805, 6.818], [-9.81, -2.55, 7.251], [-9.81, 2.534, 7.251], [-6.332, 2.565, 7.267], [-6.332, -2.519, 7.267], [-8.114, -3.813, 7.598], [-8.114, 1.271, 7.598], [-3.681, 0.742, 7.717], [-10.989, 0.742, 7.717], [-8.056, -1.252, 7.718], [-8.056, 3.832, 7.718], [-5.965, 1.264, 9.092], [-5.965, -3.821, 9.092], [-10.411, -1.83, 9.13], [-3.103, -1.83, 9.13], [-5.863, 3.813, 9.201], [-5.863, -1.271, 9.201], [-0.378, 0.022, 9.422], [-7.686, 0.022, 9.422], [-4.197, -0.018, 9.591], [-11.505, -0.018, 9.591], [-2.206, 0.711, 10.001], [-9.514, 0.711, 10.001], [-7.982, -1.818, 10.495], [-8.003, 3.207, 10.402], [-6.062, 2.558, 10.917], [-6.042, -2.542, 10.943], [-9.789, -2.558, 11.05], [-9.818, 2.541, 11.064], [-4.367, 1.279, 11.251], [-11.685, 1.25, 11.265], [-7.132, 0.717, 11.358], [-7.112, -4.368, 11.349], [-11.521, -1.289, 11.343], [-4.255, -1.276, 11.329], [-2.163, 1.274, 12.755], [-9.597, 1.246, 12.854], [-6.625, 3.24, 12.76], [-6.579, -1.86, 12.909], [-9.308, -1.289, 12.882], [-1.967, -1.244, 12.732], [-3.867, 0.0, 13.001], [-11.158, -0.132, 12.988], [-0.363, 0.038, 13.225], [-7.628, -0.058, 13.13], [-5.662, 0.644, 13.722], [-12.952, 0.462, 13.689], [-11.497, -1.895, 14.079], [-4.09, -1.817, 13.903], [-9.609, -2.672, 14.626], [-9.53, 2.642, 14.542], [-6.076, 2.47, 14.681], [-5.639, -2.818, 14.704], [-7.676, -3.542, 14.862], [-7.958, 1.192, 14.783], [-3.012, 0.422, 14.957], [-11.124, 1.214, 15.509], [-9.048, -0.968, 15.724], [-7.804, 3.818, 14.998], [-20.028, 2.091, 17.425], [-17.709, 0.291, 16.934], [-16.947, 3.235, 17.422], [-15.117, -1.36, 17.088], [-14.46, 1.448, 17.111], [-20.604, -0.916, 17.286], [-12.034, -0.095, 17.057], [-18.241, -2.532, 17.24], [-22.866, 0.77, 16.858], [-21.664, 1.435, 19.428], [-19.199, -0.286, 19.428], [-18.447, 2.549, 19.53], [-16.722, -1.939, 19.434], [-15.965, 0.863, 19.362], [-15.087, 3.689, 19.407], [-13.53, -0.782, 19.398], [-12.708, 1.978, 19.382], [-10.249, 0.315, 19.315], [-20.011, 1.996, 21.637], [-17.575, 0.301, 21.637], [-16.763, 3.126, 21.637], [-15.139, -1.394, 21.637], [-14.327, 1.431, 21.637], [-20.823, -0.829, 21.637], [-11.891, -0.264, 21.637], [-18.387, -2.524, 21.637], [-23.258, 0.866, 21.637], [-21.635, 1.431, 23.968], [-19.199, -0.264, 23.968], [-18.387, 2.561, 23.968], [-16.763, -1.959, 23.968], [-15.951, 0.866, 23.968], [-15.139, 3.691, 23.968], [-13.515, -0.829, 23.968], [-12.703, 1.996, 23.968], [-10.267, 0.301, 23.968]]}, "notes_on_the_results": {"warnings": ["The ceramic's top, from which the height is taken, is at its highest O, and 0.77 Å above the bare face's. Of the atoms in its outer 1 Å, 2 of 8 O have risen by 0.57 to 0.77 Å, 3 of 4 Zr have risen by 0.14 to 0.19 Å and 2 of 8 O have sunk by 0.35 to 0.52 Å. The rest have kept their heights within 0.1 Å."]}, "run_times": ["search of a film's placings with PET-MAD (108 atoms): 96 s on 16 vCPUs (AMD EPYC).", "r²SCAN+rVV10 relaxation of a slab, 6 runs (36 to 108 atoms): 25 to 857 s each on 16 vCPUs (AMD EPYC, Intel Xeon).", "r²SCAN+rVV10 levels of a slab (108 atoms): 56 s on 16 vCPUs (AMD EPYC)."]}